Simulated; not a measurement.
{"material": "amorphous SiO₂/largely crystalline HfO₂ with an oxide layer of 50% Tb and 50% Ti", "family": "dipole layers between amorphous silica and largely crystalline hafnia", "design": {"dopant": "Tb", "codopant": "Ti", "share": 50}, "added_cations_1e14_per_cm2": {"Tb": 3.63, "Ti": 3.63}, "method": "Learned potentials made this structure. NEP89 quenched the two films, and PET-MAD relaxed them, and then, with every mass set to 25 u, melted the middle of the stack at 5000 K, held it at 3200 K for 4.5 ps, cooled it to 1400 K in 9 ps and then to 100 K, and relaxed it. r²SCAN in our DFT code at 500 eV (PAW, Γ point, dipole correction) then relaxed it for up to 12 steps, towards 0.12 eV/Å. Atoms tagged 0 stayed where the potentials put them, and those tagged 2 moved as one body. The undoped stacks' and crystalline oxides' values were calculated beforehand in our DFT code, with the same PAW files. A threshold shift is the vacuum step of a blank, which is the same stack with a layer of HfO₂, less this stack's. The learned potential is poor for open 4f shells, so it melted Y in place of Tb, and only the DFT relaxation tells the two apart. There Tb is trivalent, with its 4f electrons held in the core, so their levels are left out of the gap.", "check_against_measurements": "This method missed its check: for six elements, differences between mean shifts were 0.32 V off, where 0.25 was allowed and predicting no change gives 0.44. That supports a large change's direction, and not its size. The other quantities are unchecked. No measured shift was compared for Tb. Measured with Ti alone, in other stacks: about +0.25 V for 1 nm of its oxide (Maeng et al., Applied Physics Letters 96, 082905, 2010).", "limits": "There is no silicon channel, gate metal or fixed charge, and the layer was put at the interface by hand. The potentials have no explicit long-range electrostatics. PET-MAD's energies favour large dipoles more than r²SCAN's do, so it probably exaggerates differences between layers. The slab's free faces can set its gap. The melt's height is fixed by an assumed volume for each oxide, which the added thickness mostly repeats.", "note": "This is one small glass. Its step scatters from glass to glass by 0.6 to 1.2 V, depending on the layer, so only the mean of many is a prediction. A state's shares are as our DFT code divides it among the atoms, and another division would give other shares.", "caution": "Some of these results are doubtful; see the notes after them.", "zero_of_the_shifts": "The blank only adds HfO₂ to HfO₂, which should shift nothing, yet its vacuum step lies 0.26 ± 0.05 V from that of the stack with no layer, for an unknown cause. So the zero of these shifts is unsure by about that much, and those from the blank were mostly more negative than the measured ones. This layer's mean shift is negative from the blank and positive from the stack with no layer, so the calculation doesn't show which way it moves a threshold.", "threshold_shift_of_all_cells_V": {"mean": -0.234, "standard_error": 0.068, "cells": 128, "mean_from_the_stack_with_no_layer": 0.031}, "r2SCAN": {"vacuum_step_hafnia_less_silica_eV": -1.316, "slab_gap_eV": 3.764, "highest_filled_state_shares": {"O": 0.95, "Si": 0.0, "Hf": 0.05, "Ti": 0.0, "Tb": 0.0}, "lowest_empty_state_shares": {"O": 0.22, "Si": 0.0, "Hf": 0.01, "Ti": 0.74, "Tb": 0.02}, "threshold_shift_V": -1.07, "largest_force_left_eV_per_angstrom": 0.095, "dopants": {"Tb": {"effective_coordination_number": 5.34, "oxygen_bond_angstrom": 2.247, "share_of_its_oxygens_on_Si": 0.44, "share_of_its_oxygens_on_Hf": 0.39}, "Ti": {"effective_coordination_number": 4.08, "oxygen_bond_angstrom": 1.857, "share_of_its_oxygens_on_Si": 0.25, "share_of_its_oxygens_on_Hf": 0.44}}, "Si_O_Si_bridges": 43, "oxygens_on_one_Si": 10, "O_O_bonds": 0}, "structure_from_the_learned_potentials": {"cell_angstrom": [10.5, 10.5, 29.0], "elements": "O Si Si Si O O O Si O O O Si Si O Si O Si Si Si O Si O O Si O O O Si Si O O O O O Si O O Si O O Si O O O O Si O O Si O O O O Si O Si O O O Si Si O O Si O O O O O O O O Hf O O Hf O O O O Hf O O Hf Hf O Hf O O O Hf O Hf O O O O O Hf O Hf O O O Hf O O Hf O O Hf Hf O O Hf O O O O Hf Hf O O O O Hf O Hf O O Hf O O O Hf O O O Hf O Hf O O Hf O O Ti Tb O O Ti O Ti O O O Ti Tb Tb Tb O O O O O O", "tags": "1110001111100100011011100101100111000101100000110010101100000111001000012121221112122112221111122121211122121111212222112211112222121122222211211111111111111111111111", "positions_angstrom": [[2.795, 3.888, 12.019], [3.831, 2.94, 11.185], [6.637, 7.067, 9.162], [1.159, 3.825, 5.993], [6.919, 7.622, 6.009], [6.469, 1.469, 6.23], [9.883, 4.475, 10.028], [8.593, 5.139, 10.807], [1.531, 2.663, 14.404], [9.842, 0.731, 10.079], [3.473, 6.567, 11.837], [8.874, 3.632, 6.319], [10.361, 4.846, 8.494], [7.998, 10.481, 13.748], [3.841, 4.795, 5.797], [1.033, 4.197, 7.58], [7.846, 0.888, 6.908], [8.247, 0.364, 10.088], [3.315, 10.31, 10.217], [4.77, 3.497, 5.398], [6.543, 3.597, 12.531], [10.164, 1.597, 15.905], [1.022, 5.699, 12.766], [8.081, 8.376, 6.893], [1.217, 0.791, 8.23], [7.568, 4.038, 11.383], [1.856, 8.238, 7.411], [2.64, 5.397, 12.701], [0.547, 10.434, 9.412], [8.982, 2.022, 6.612], [10.392, 9.069, 8.863], [5.239, 2.884, 11.953], [5.635, 7.414, 10.368], [9.744, 1.881, 13.229], [2.26, 1.358, 7.127], [3.602, 4.779, 7.396], [3.718, 9.927, 8.621], [0.359, 1.608, 14.418], [2.317, 4.683, 5.205], [7.789, 1.372, 11.341], [8.253, 1.35, 12.904], [7.567, 8.204, 8.452], [1.594, 2.268, 5.979], [10.159, 4.002, 5.367], [4.715, 6.122, 5.476], [6.066, 3.047, 6.281], [3.309, 5.34, 14.185], [7.9, 9.448, 10.775], [0.318, 7.854, 7.886], [0.245, 6.421, 8.66], [1.729, 10.072, 10.44], [8.157, 9.908, 6.352], [9.651, 6.116, 14.823], [4.162, 3.597, 8.339], [1.953, 0.081, 18.23], [4.595, 7.749, 11.568], [7.372, 3.883, 5.757], [3.384, 2.216, 7.94], [7.768, 0.681, 8.493], [3.17, 9.232, 7.244], [5.41, 7.195, 6.485], [4.048, 3.883, 9.88], [7.726, 6.031, 9.775], [10.155, 6.418, 13.278], [5.585, 6.609, 8.0], [2.811, 0.039, 6.351], [4.017, 9.23, 11.201], [9.612, 7.793, 6.766], [8.996, 4.578, 7.641], [4.389, 8.449, 6.553], [5.712, 3.369, 7.853], [7.51, 7.225, 17.8], [4.309, 10.492, 23.367], [9.964, 8.062, 13.201], [5.782, 10.493, 21.982], [3.355, 10.496, 19.669], [3.017, 8.749, 23.739], [8.302, 6.991, 21.787], [7.337, 10.35, 18.064], [7.17, 8.71, 20.104], [0.642, 1.737, 18.413], [8.305, 3.492, 21.788], [6.81, 1.875, 16.379], [4.31, 3.492, 23.369], [6.894, 5.245, 22.273], [4.462, 8.748, 19.965], [0.757, 5.257, 18.317], [5.777, 6.993, 21.979], [0.21, 1.742, 23.79], [0.21, 8.744, 23.792], [5.991, 1.711, 18.4], [9.745, 5.336, 19.875], [8.704, 3.572, 19.705], [7.148, 1.57, 20.097], [1.935, 5.192, 19.998], [3.056, 10.493, 21.781], [5.457, 8.741, 23.795], [1.929, 8.781, 20.132], [9.562, 3.492, 23.37], [10.042, 6.936, 17.895], [1.643, 5.247, 22.268], [1.87, 1.806, 20.115], [4.757, 3.386, 18.043], [10.107, 3.558, 18.153], [1.647, 1.744, 22.266], [0.526, 6.996, 21.977], [5.003, 6.945, 18.329], [6.897, 1.742, 22.275], [4.454, 1.722, 19.896], [9.7, 1.741, 19.883], [5.918, 8.739, 18.524], [8.619, 6.997, 19.579], [5.782, 3.493, 21.982], [7.19, 5.405, 20.042], [1.646, 8.745, 22.265], [0.531, 10.494, 21.976], [0.208, 5.244, 23.792], [5.455, 5.244, 23.795], [9.717, 8.717, 19.828], [3.323, 3.402, 19.619], [9.559, 6.993, 23.369], [8.308, 10.486, 21.789], [2.095, 3.259, 17.949], [9.93, 0.024, 18.048], [7.277, 3.482, 18.373], [8.597, 10.477, 19.69], [3.054, 3.495, 21.785], [9.564, 10.49, 23.368], [8.268, 5.245, 23.743], [8.27, 1.745, 23.744], [0.766, 8.825, 18.423], [3.014, 5.249, 23.738], [4.833, 10.445, 18.131], [7.278, 7.493, 14.953], [6.895, 8.743, 22.272], [3.05, 7.002, 21.783], [0.529, 3.495, 21.977], [3.018, 1.746, 23.738], [4.306, 6.995, 23.367], [5.458, 1.742, 23.795], [3.444, 6.948, 19.716], [6.07, 4.958, 16.284], [8.268, 8.742, 23.745], [5.923, 5.082, 18.385], [4.446, 5.114, 19.869], [3.558, 1.38, 10.709], [8.632, 7.191, 16.058], [8.439, 0.356, 16.166], [5.568, 7.843, 12.865], [0.879, 0.072, 14.123], [0.542, 8.907, 14.654], [4.62, 2.811, 15.108], [2.323, 7.179, 16.059], [1.798, 7.697, 14.311], [4.021, 7.515, 16.008], [9.332, 8.824, 15.769], [6.212, 3.322, 15.33], [5.325, 6.468, 14.652], [7.755, 8.532, 12.708], [2.742, 3.689, 15.714], [2.148, 7.153, 18.191], [7.237, 2.491, 13.575], [1.255, 8.732, 16.419], [1.62, 5.448, 16.437], [6.233, 4.675, 13.673], [9.003, 6.043, 12.121]]}, "structure_after_r2SCAN": {"cell_angstrom": [10.5, 10.5, 29.0], "elements": "O Si Si Si O O O Si O O O Si Si O Si O Si Si Si O Si O O Si O O O Si Si O O O O O Si O O Si O O Si O O O O Si O O Si O O O O Si O Si O O O Si Si O O Si O O O O O O O O Hf O O Hf O O O O Hf O O Hf Hf O Hf O O O Hf O Hf O O O O O Hf O Hf O O O Hf O O Hf O O Hf Hf O O Hf O O O O Hf Hf O O O O Hf O Hf O O Hf O O O Hf O O O Hf O Hf O O Hf O O Ti Tb O O Ti O Ti O O O Ti Tb Tb Tb O O O O O O", "tags": "1110001111100100011011100101100111000101100000110010101100000111001000012121221112122112221111122121211122121111212222112211112222121122222211211111111111111111111111", "positions_angstrom": [[2.956, 3.888, 12.063], [3.883, 2.905, 11.16], [6.661, 7.055, 9.136], [1.159, 3.825, 5.993], [6.919, 7.622, 6.009], [6.469, 1.469, 6.23], [9.93, 4.436, 10.012], [8.621, 5.109, 10.728], [1.693, 2.667, 14.21], [9.878, 0.747, 10.062], [3.581, 6.561, 11.746], [8.874, 3.632, 6.319], [10.361, 4.846, 8.494], [8.086, 10.464, 13.624], [3.841, 4.795, 5.797], [1.033, 4.197, 7.58], [7.846, 0.888, 6.908], [8.288, 0.373, 10.049], [3.32, 10.303, 10.207], [4.77, 3.497, 5.398], [6.587, 3.548, 12.379], [10.461, 1.542, 15.838], [1.133, 5.68, 12.588], [8.081, 8.376, 6.893], [1.217, 0.791, 8.23], [7.605, 3.988, 11.238], [1.856, 8.238, 7.411], [2.755, 5.426, 12.63], [0.567, 10.423, 9.407], [8.982, 2.022, 6.612], [10.392, 9.069, 8.863], [5.341, 2.743, 11.804], [5.72, 7.436, 10.365], [9.803, 1.902, 13.247], [2.26, 1.358, 7.127], [3.602, 4.779, 7.396], [3.718, 9.927, 8.621], [0.544, 1.602, 14.296], [2.317, 4.683, 5.205], [7.855, 1.394, 11.283], [8.341, 1.351, 12.826], [7.567, 8.204, 8.452], [1.594, 2.268, 5.979], [10.159, 4.002, 5.367], [4.715, 6.122, 5.476], [6.066, 3.047, 6.281], [3.387, 5.442, 14.139], [7.948, 9.458, 10.714], [0.318, 7.854, 7.886], [0.245, 6.421, 8.66], [1.74, 10.032, 10.432], [8.157, 9.908, 6.352], [9.837, 6.09, 14.644], [4.162, 3.597, 8.339], [2.044, -0.022, 17.909], [4.664, 7.782, 11.539], [7.372, 3.883, 5.757], [3.384, 2.216, 7.94], [7.768, 0.681, 8.493], [3.17, 9.232, 7.244], [5.41, 7.195, 6.485], [4.046, 3.884, 9.876], [7.763, 6.013, 9.707], [10.268, 6.387, 13.094], [5.585, 6.609, 8.0], [2.811, 0.039, 6.351], [4.053, 9.242, 11.18], [9.612, 7.793, 6.766], [8.996, 4.578, 7.641], [4.389, 8.449, 6.553], [5.712, 3.369, 7.853], [7.645, 7.246, 17.512], [4.428, 10.386, 23.055], [10.129, 8.025, 12.97], [5.901, 10.388, 21.67], [3.445, 10.402, 19.352], [3.136, 8.644, 23.427], [8.421, 6.886, 21.475], [7.428, 10.266, 17.763], [7.272, 8.62, 19.8], [0.712, 1.636, 18.048], [8.424, 3.387, 21.476], [6.942, 1.798, 16.129], [4.428, 3.387, 23.057], [7.012, 5.14, 21.961], [4.566, 8.656, 19.646], [0.867, 5.161, 18.022], [5.896, 6.888, 21.667], [0.329, 1.637, 23.478], [0.329, 8.638, 23.48], [6.082, 1.586, 18.123], [9.865, 5.266, 19.575], [8.825, 3.496, 19.4], [7.246, 1.436, 19.803], [2.045, 5.087, 19.703], [3.175, 10.388, 21.469], [5.576, 8.636, 23.483], [2.048, 8.693, 19.829], [9.68, 3.387, 23.058], [10.14, 6.854, 17.583], [1.762, 5.142, 21.956], [1.982, 1.693, 19.797], [4.81, 3.267, 17.703], [10.179, 3.494, 17.841], [1.766, 1.639, 21.954], [0.644, 6.89, 21.665], [5.152, 6.813, 18.082], [7.016, 1.637, 21.963], [4.564, 1.624, 19.599], [9.792, 1.647, 19.528], [6.01, 8.643, 18.212], [8.727, 6.921, 19.291], [5.9, 3.388, 21.67], [7.312, 5.314, 19.739], [1.765, 8.64, 21.953], [0.649, 10.389, 21.664], [0.327, 5.139, 23.48], [5.574, 5.138, 23.483], [9.841, 8.607, 19.551], [3.402, 3.283, 19.33], [9.678, 6.888, 23.057], [8.426, 10.381, 21.477], [2.158, 3.192, 17.671], [10.023, -0.121, 17.767], [7.35, 3.361, 18.122], [8.7, 10.368, 19.395], [3.173, 3.39, 21.473], [9.683, 10.385, 23.056], [8.387, 5.14, 23.431], [8.389, 1.64, 23.432], [0.884, 8.717, 18.135], [3.133, 5.143, 23.426], [4.917, 10.353, 17.818], [7.457, 7.44, 14.745], [7.014, 8.638, 21.96], [3.169, 6.897, 21.471], [0.648, 3.39, 21.665], [3.137, 1.64, 23.426], [4.425, 6.889, 23.056], [5.577, 1.637, 23.483], [3.563, 6.844, 19.417], [6.174, 4.889, 16.072], [8.387, 8.637, 23.433], [6.001, 4.939, 18.151], [4.543, 4.979, 19.601], [3.521, 1.373, 10.687], [8.833, 7.177, 15.871], [8.609, 0.302, 15.941], [5.636, 7.904, 12.823], [1.016, 0.085, 13.909], [0.736, 8.877, 14.374], [4.767, 2.696, 14.804], [2.495, 7.093, 15.728], [2.048, 7.749, 13.984], [4.164, 7.562, 15.86], [9.501, 8.794, 15.486], [6.324, 3.245, 15.139], [5.494, 6.462, 14.547], [7.852, 8.483, 12.616], [2.949, 3.628, 15.563], [2.262, 7.053, 17.916], [7.335, 2.511, 13.455], [1.38, 8.594, 16.13], [1.744, 5.391, 16.175], [6.237, 4.664, 13.456], [9.048, 6.005, 12.029]]}, "notes_on_the_results": {"known_limit": "Where our DFT code holds a lanthanide's 4f shell in the core, it uses pslibrary's PAW files with an added f projector. That projector was set by agreement with VASP, so a repeat in VASP isn't wholly independent. "}, "run_times": ["melt and quench of 2 cells with the learned potential PET-MAD, 64 runs (166 atoms): 2,041 to 7,983 s each on 4 vCPUs (AMD EPYC, Intel Xeon).", "r²SCAN relaxation in our DFT code, 128 runs (166 atoms): 125 to 1,268 s each on 16 vCPUs (AMD EPYC, Intel Xeon).", "HSE06 single point in our DFT code, 4 runs (166 atoms): 578 to 921 s each on 16 vCPUs (AMD EPYC, Intel Xeon)."]}